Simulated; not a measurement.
{"property": "capture of carriers at a defect's level", "host": "Hf₀.₅Zr₀.₅O₂ in hafnia's polar orthorhombic form, with Hf and Zr in alternate (001) planes", "formula": "HfZrO4", "space_group": "Pc", "defect": "C on a site of O next to Ta on a site of Hf", "symbol": "C_O–Ta_Hf", "level": "(-2/-3)", "lies_on": "site 3 of O's 4 kinds (2 Hf and 2 Zr at a mean 2.19 Å in the crystal)", "series": ["Capture at the levels of C_O–Ta_Hf in Hf₀.₅Zr₀.₅O₂ in hafnia's polar orthorhombic form, with Hf and Zr in alternate (001) planes", "Capture at the (-2/-3) level of C_O in Hf₀.₅Zr₀.₅O₂ in hafnia's polar orthorhombic form, with Hf and Zr in alternate (001) planes, alone and with a neighbouring defect", "Capture at the (-2/-3) level of Ta_Hf in Hf₀.₅Zr₀.₅O₂ in hafnia's polar orthorhombic form, with Hf and Zr in alternate (001) planes, alone and with a neighbouring defect"], "method": "Every value is calculated by DFT, and not measured, in our plane-wave PAW DFT code. Each is under its method's name: the screened hybrid HSE06; DD-r²SCAN, which is r²SCAN with a share of 1/ε∞ = 0.205 of unscreened exact exchange; the middle-range hybrid HISS; or plain r²SCAN, whose gap is too narrow. The cell has 144 sites, on r²SCAN's lattice, with one mean-value k-point and smooth cutoffs centred on 510 eV (HSE06 and HISS) and 540 eV (DD-r²SCAN and r²SCAN). Each charge's start came from a search of many sites, shapes and spins in r²SCAN and HSE06, on an earlier build. HSE06 relaxed those starts. To find two states that a downhill path joins, one charge's structure is then given the other charge and relaxed. Each method relaxed both states at those spins, and followed each along the line through the minima, with closed shells kept unpolarised. Lower electronic states were searched for at both minima's structures, and not at the other points. The points take a looser SCF tolerance than the default, which moved a test's energy by under 0.2 meV. Where the carrier leaves its orbital on the defect, the difference of the two curves is extended as a straight line. Levels have Kumagai and Oba's correction (Phys. Rev. B 89, 195205), and count from that method's own band edges. The ions beyond the cell are added, as a second vibration that a point charge displaces, to the relaxation energies, Huang–Rhys factors, light, barriers and cross-sections. Cross-sections follow Alkauskas, Yan and Van de Walle (Phys. Rev. B 90, 075202), on each method's anharmonic curves. All take HSE06's electron–phonon coupling with the bands within 26 meV of the edge, uncorrected for the cell's charge, and a point charge's Sommerfeld factor at HSE06's harmonic mean mass. That analysis is by our own code. There is no spin–orbit coupling, dispersion term, vibrational entropy or narrowing of the gap by vibrations.", "lab_check": {"result": "This kind missed most of the marks that were set before it was compared with measurements. Only its levels passed. The figures are HSE06's, mostly for Si, Ge and GaN, and no gate oxide or silicon nitride was checked.", "levels": "Passed in HSE06 and DD-r²SCAN, and missed in the other two. 55 of 57 were found, and missed by 0.13 eV on average (10% of the gap), and by up to 0.67. DD-r²SCAN's missed by 0.13, HISS's by 0.18 and r²SCAN's by 0.28. Differences within a host missed by 0.14 eV, which is 90% of their mean size, though those over 0.2 eV had the right sign in 93% of pairs. The only three in oxides (Ga₂O₃ and ZnO) were all about 0.4 eV too shallow (34 to 71% of their depth). HSE06's gaps of GaN and AlN are 8% too narrow, and the other hybrids' 5 to 16% too wide. Oxides' gaps may be further off.", "relaxation_energies": "Missed. 20 were too large by 0.17 eV on average (53% of the measured mean), as an offset and not a factor, and the other hybrids' were larger still. In GaN about 0.07 eV of that comes from how the measured ones are defined. Changes within a host were good to 28%, and those over 0.1 eV had the right sign in 96% of pairs. Ten phonon energies were 37% too low, largely as they leave out the ions beyond the cell.", "light": "Missed. All 16 energies were too low, by 0.45 eV on average (17%; DD-r²SCAN's missed by 12% and HISS's by 11%) and by up to 1.3 in ZnO, though changes over 0.2 eV within a host all had the right sign. Ten widths in GaN were within 11% on average, but their order was unreliable.", "cross_sections": "Missed badly. 30 of 44 got a value. The 16 that release under three times their relaxation energy were off by a median factor of 10, and by up to 10⁵. The other 14 were off by a median factor of about 6,000, and by up to 10¹⁰ or more, nearly all too low, as were all 7 at attractive centres.", "barriers": "Missed. The cross-sections' own had a value for only 11, which missed by 0.02 eV on average, or as much as their size. Of the 16 classical barriers on the curves, 8 were under 0.1 eV, and the rest were 0.12 to 2.3 eV. So a high barrier or a small cross-section here doesn't show that the real capture is slow."}, "known_error": "A random sample, of 69 levels of 25 defects, was repeated in HSE06 in a cell about twice as large, at one k-point. In gaps over 2 eV the levels moved by 0.3% of the gap on average, the relaxation energies by 1.5% of their mean and the barriers by 5% of theirs. In narrower gaps those were 1.3%, 7% and 27%, the last mostly in a few cases. Cross-sections typically moved under twofold, but at worst by over 10⁵ (in Ge). By the later, fuller set of those repeats, about one in nine distances between the minima, and one in seven Huang–Rhys factors, moved by 10% or more. Searching 26 crossings in all coordinates changed their barriers by about 20% of their mean, and lowered 5 by over 0.1 eV. In a small cell, VASP's HSE06 repeated 172 sums of the two relaxation energies to 0.3% of their mean in the wider gaps, and to 0.5% in the narrower. In one more it ended in another electronic state, and was 55% higher. A barrier that rests on an extended curve is rough. Searching 61 defects again, with three times the random moves, found a lower state at 7 of their 183 stable charges (4%).", "definitions": "Q is the mass-weighted distance along the straight line from the higher charge's minimum (x = 0) to the lower's (x = 1). A charge's relaxation energy is its energy at the other's structure above its own minimum. Its phonon energy is from the cell's curvature along Q about that minimum, and its Huang–Rhys factor counts the phonons in its relaxation. A barrier on the curves is the least classical energy at which the two states meet, with the carrier at its band's edge. Tunnelling or a crossing off the line can make a real activation energy far lower, and a repulsive centre's field adds to it. Marcus's is (released − λ)²/4λ, for the mean relaxation energy λ, where the two are within twofold. A capture is inverted if it releases more than the final charge's relaxation energy. Light's energies are vertical ones, between the level and that band's edge. They're given where they lie in the gap and both charges keep the carrier on the defect, and don't show that it glows. A width is at half height, for a Gaussian. It takes one vibration along the line for all those in the cell, and so is narrower than they would give wherever soft and stiff ones both take part. A cross-section is for direct capture by many phonons alone, into one final structure, and is the coefficient over √(3kT/m), with the density-of-states mass. It leaves out capture through excited or hydrogen-like states, other vibrations, Auger capture and light, so a real one can be far larger. The carrier is taken to be in its band, though many oxides trap holes by themselves. A host's atom between the sites, with an empty site beside it, has sometimes just swung aside by about 1 Å, with its bonds whole. A small v is a vacancy.", "notes_with_values_in_HSE06_unless_they_name_another_method": ["In this host HSE06 traps a hole with no defect, about 0.35 eV from its band's edge. So a defect binds one only by as much as its level is deeper than that.", "Some of these results are doubtful; see the notes after them."], "band_gap_eV": {"HSE06": 5.62, "DD-r²SCAN": 6.33, "HISS": 6.49, "r²SCAN": 4.47}, "level_above_valence_band_eV": {"HSE06": 5.13, "DD-r²SCAN": 5.59, "HISS": 5.94, "r²SCAN": 4.33}, "distance_between_the_minima_u½Å": {"HSE06": 4.22, "DD-r²SCAN": 4.12, "HISS": 4.11, "r²SCAN": 4.24}, "longest_move_of_an_atom_Å": {"HSE06": 0.37, "DD-r²SCAN": 0.35, "HISS": 0.35, "r²SCAN": 0.37}, "part_of_each_relaxation_energy_from_ions_beyond_the_cell_eV": 0.29, "states": [{"charge": -2, "net_spin_μB": 1, "structure_in_HSE06": "One C lies on a 4-fold site of O, with 1 Ta at 1.98 Å, 2 Zr at 2.12 to 2.18 Å, 1 Hf at 2.20 Å and 4 O at 2.61 to 2.75 Å. One Ta lies on a 7-fold site of Hf, with 1 C at 1.98 Å and 6 O at 2.10 to 2.75 Å. Those two atoms are 1.98 Å apart.", "relaxation_energy_eV": {"HSE06": 1.18, "DD-r²SCAN": 1.21, "HISS": 1.26, "r²SCAN": 1.08}, "phonon_energy_meV": {"HSE06": 21, "DD-r²SCAN": 21, "HISS": 22, "r²SCAN": 19}, "Huang_Rhys_factor": {"HSE06": 47.0, "DD-r²SCAN": 47.0, "HISS": 48.0, "r²SCAN": 45.0}}, {"charge": -3, "net_spin_μB": 0, "structure_in_HSE06": "One C lies on a 4-fold site of O, with 1 Ta at 1.98 Å, 2 Zr at 2.14 to 2.16 Å, 1 Hf at 2.20 Å and 4 O at 2.61 to 2.74 Å. One Ta lies 0.41 Å from a 7-fold site of Hf, with 1 C at 1.98 Å and 5 O at 2.11 to 2.28 Å. Those two atoms are 1.98 Å apart. Of the host's other atoms, these have drawn together: O–Zr from 3.23 to 2.43 Å.", "relaxation_is_a_rough_one_from_an_extended_curve_in": "r²SCAN", "relaxation_energy_eV": {"HSE06": 0.94, "DD-r²SCAN": 1.01, "HISS": 1.14, "r²SCAN": 0.78}, "phonon_energy_meV": {"HSE06": 23, "DD-r²SCAN": 25, "HISS": 26, "r²SCAN": 22}, "Huang_Rhys_factor": {"HSE06": 31.0, "DD-r²SCAN": 33.0, "HISS": 36.0, "r²SCAN": 26.0}}], "electron_capture": {"reaction": "C_O–Ta_Hf(-2) + e⁻ → C_O–Ta_Hf(-3)", "centre": "repulsive", "energy_released_eV": {"HSE06": 0.49, "DD-r²SCAN": 0.74, "HISS": 0.55, "r²SCAN": 0.14}, "barrier_on_the_curves_eV": {"HSE06": 0.08, "DD-r²SCAN": 0.03}, "Marcus's_barrier_eV": {"HSE06": 0.08, "DD-r²SCAN": 0.03, "HISS": 0.09, "r²SCAN": 0.17}, "absorbed_light_that_frees_the_carrier_eV": {"HSE06": 1.67, "DD-r²SCAN": 1.94, "HISS": 1.81, "r²SCAN": 1.22}, "direct_multiphonon_cross_section_at_300_K_cm²": {"HSE06": 3.3e-19, "DD-r²SCAN": 2.2e-18, "HISS": 1.1e-19, "r²SCAN": 5.8e-21}, "its_range_among_the_hybrids_in_decades": 1.3, "in_HSE06": {"coupling_eV_per_u½Å": 0.016, "coupling_taken_at": "C_O–Ta_Hf(-3)", "Sommerfeld_factor_at_300_K": 0.0004, "coefficient_at_300_K_cm³_per_s": 2.8e-12, "cross_section_cm²": {"150 K": 1.1e-20, "450 K": 1.6e-18}, "its_activation_energy_near_300_K_eV": 0.11}}, "hole_capture": {"reaction": "C_O–Ta_Hf(-3) + h⁺ → C_O–Ta_Hf(-2)", "centre": "attractive", "energy_released_eV": {"HSE06": 5.13, "DD-r²SCAN": 5.59, "HISS": 5.94, "r²SCAN": 4.33}, "barrier_on_the_curves_eV": {"HSE06": "over 2.5", "DD-r²SCAN": "over 2.5", "HISS": "over 2.5", "r²SCAN": "over 2.5"}, "Marcus's_barrier_eV": {"HSE06": "over 2.5", "DD-r²SCAN": "over 2.5", "HISS": "over 2.5", "r²SCAN": "over 2.5"}, "emitted_light_eV": {"HSE06": 3.95, "DD-r²SCAN": 4.39, "HISS": 4.68, "r²SCAN": 3.25}, "its_width_at_0_K_eV": {"HSE06": 0.48, "DD-r²SCAN": 0.49, "HISS": 0.5, "r²SCAN": 0.47}, "doubts_on_the_cross_section": "In HSE06 the capture releases over three times its relaxation energy, where one vibration gives far too little, and other routes usually take over. An attractive centre often captures much faster through its hydrogen-like states.", "direct_multiphonon_cross_section_at_300_K_cm²": {"HSE06": "under 1e-24", "DD-r²SCAN": "under 1e-24", "HISS": "under 1e-24", "r²SCAN": "under 1e-24"}, "in_HSE06": {"coupling_eV_per_u½Å": 0.014, "coupling_taken_at": "C_O–Ta_Hf(-2)", "Sommerfeld_factor_at_300_K": 27.0}}, "agreement_between_methods": {"the_level_lies": {"in the gap's upper half": "HSE06, DD-r²SCAN, HISS and r²SCAN"}, "the_lower_barrier_on_the_curves_is": {"the electron's": "HSE06, DD-r²SCAN, HISS and r²SCAN"}, "the_electron's_capture_is": {"not inverted": "HSE06, DD-r²SCAN, HISS and r²SCAN"}, "the_hole's_capture_is": {"inverted": "HSE06, DD-r²SCAN, HISS and r²SCAN"}, "range_of_λ_among_the_hybrids_as_percent_of_its_mean": 13}, "atoms_in_HSE06": {"orbital_that_takes_the_carrier": "By Löwdin's projections at x = 0.5 and one k-point, which can make like atoms differ, it has 45% on Ta1 (mostly d) and 20% on Zr3 (mostly d), and 5% on the half of the atoms that is furthest from the defect.", "bonds_and_near_distances_that_change_most_Å_from_-2_to_-3": ["O3–Zr4 2.905 → 2.427", "O8–Ta1 2.750 → 2.966", "O9–Hf2 2.301 → 2.461", "Zr4–O11 2.186 → 2.305", "O4–Ta1 2.167 → 2.282", "Zr3–O10 2.130 → 2.203"], "columns": "atom | place at x = 0, in Å from the defect's middle | move to x = 1, in Å | moments at x = 0 and 1, in μB | Bader charges likewise", "nearest_atoms": ["C1 | 0.40 -0.65 -0.63 | 0.03 0.05 -0.01 | 0.00 0.00 | -1.85 -1.88", "Ta1 | -0.40 0.65 0.63 | 0.14 0.08 0.02 | 0.56 0.00 | 2.48 2.14", "O1 | -1.52 2.24 -0.15 | -0.01 0.01 0.09 | 0.01 0.00 | -1.37 -1.37", "O2 | -0.11 1.65 2.45 | -0.10 -0.03 0.13 | 0.02 0.00 | -1.37 -1.36", "O3 | 1.03 1.89 -0.30 | -0.17 0.17 -0.27 | 0.04 0.00 | -1.37 -1.39", "Zr1 | -0.96 -1.64 -1.93 | 0.00 0.02 0.02 | 0.01 0.00 | 2.61 2.61", "O4 | -1.98 -0.32 1.75 | -0.01 0.02 -0.02 | 0.01 0.00 | -1.38 -1.38", "Zr2 | 1.60 0.60 -1.94 | 0.00 0.00 -0.06 | 0.01 0.00 | 2.62 2.60", "O5 | 0.60 -0.79 1.97 | -0.04 -0.04 -0.02 | 0.04 0.00 | -1.38 -1.37", "Hf1 | 1.97 -1.65 0.54 | 0.01 0.03 -0.01 | 0.03 0.00 | 2.66 2.64", "O6 | 0.61 -0.70 -3.32 | -0.01 -0.01 -0.02 | 0.00 0.00 | -1.39 -1.39", "O7 | 3.12 -0.29 -0.71 | 0.02 0.00 -0.04 | 0.00 0.00 | -1.40 -1.40", "O8 | -2.43 -0.50 -0.82 | -0.04 -0.04 -0.04 | 0.01 0.00 | -1.34 -1.34", "Zr3 | 1.66 0.66 3.10 | -0.04 0.01 -0.07 | 0.12 0.00 | 2.66 2.49", "Hf2 | 2.01 3.41 0.56 | -0.02 -0.13 0.07 | 0.01 0.00 | 2.76 2.71", "Zr4 | -0.93 3.28 -1.93 | 0.06 -0.07 0.09 | 0.01 0.00 | 2.73 2.73", "Zr5 | -0.98 3.35 3.12 | -0.03 0.01 0.02 | 0.02 0.00 | 2.72 2.71", "O9 | 0.38 4.43 -0.71 | -0.05 0.08 -0.01 | 0.00 0.00 | -1.39 -1.37", "O10 | 3.03 -0.35 4.38 | 0.01 0.00 -0.01 | 0.00 0.00 | -1.39 -1.40", "O11 | -1.99 4.68 -3.22 | 0.01 -0.01 0.00 | 0.00 0.00 | -1.39 -1.40"]}, "curves_in_HSE06": {"columns": "x | Q in u½Å | the cell's energy in eV above its own minimum, of C_O–Ta_Hf(-2) | of C_O–Ta_Hf(-3). Brackets mark a point that the curve leaves out, as one charge's electrons are changing their state there or before it, and a dash one that wasn't obtained.", "points": ["-1.48 | -6.24 | 2.623 | –", "-1.12 | -4.74 | 1.423 | –", "-0.77 | -3.26 | 0.627 | (1.628)", "-0.40 | -1.69 | 0.158 | (1.090)", "0.00 | 0.00 | 0.000 | 0.653", "0.25 | 1.06 | 0.055 | 0.424", "0.50 | 2.11 | 0.217 | 0.221", "0.75 | 3.17 | 0.491 | 0.064", "1.00 | 4.22 | 0.896 | 0.000", "1.38 | 5.84 | 1.847 | 0.208", "1.64 | 6.91 | 2.752 | 0.634", "1.91 | 8.04 | 4.048 | 1.436", "2.17 | 9.14 | 5.712 | 2.646"]}, "host_crystal": {"primitive_cell_Å": ["0.0000 5.0511 0.0000", "-0.0077 0.0000 5.0781", "5.2654 0.0000 -0.0080"], "supercell_matrix": [[-2, 1, -1], [1, -2, -1], [-1, -2, 1]], "nearest_image_Å": 12.5, "means_over_directions_in_r²SCAN": {"optical_permittivity": 4.88, "static_permittivity": 23.6, "mean_longitudinal_optical_phonon_meV": 83}, "masses_of_one_band_and_valley_in_HSE06": {"electron": {"density_of_states": 1.8, "harmonic_mean": 1.8}, "hole": {"density_of_states": 2.5, "harmonic_mean": 1.7}}}, "notes_on_the_results": {"notes_with_values_in_HSE06_unless_they_name_another_method": ["C_O–Ta_Hf(-2) is never the lowest charge (a negative U), by at least 0.08 eV: -1 and -3 are equal at 5.21 eV from the valence band's edge, though their lowest states and its own aren't all on one kind of site.", "At the other charge's structure C_O–Ta_Hf(-3) has a lower electronic state than the one whose values are given: by 0.11 eV in HISS (net spin 0 μB)."]}, "run_times": ["HSE06 relaxation and search for lower electronic states in our DFT code, 3 runs (144 atoms): 33 to 49 s each on one H100.", "HSE06 in our DFT code: both charges' relaxations, the points of both curves, and the searches for lower electronic states (144 atoms): 312 s on one H100.", "HSE06 relaxation of the perfect supercell, and band edges in the primitive cell, in our DFT code (144 atoms): 24 s on one H200.", "HSE06 electron–phonon couplings with the band edges in our DFT code (144 atoms): 157 s on one H100.", "DD-r²SCAN in our DFT code: both charges' relaxations, the points of both curves, and the searches for lower electronic states (144 atoms): 309 s on one H100.", "DD-r²SCAN relaxation of the perfect supercell, and band edges in the primitive cell, in our DFT code (144 atoms): 24 s on one H200.", "HISS in our DFT code: both charges' relaxations, the points of both curves, and the searches for lower electronic states (144 atoms): 363 s on one H100.", "HISS relaxation of the perfect supercell, and band edges in the primitive cell, in our DFT code (144 atoms): 34 s on one H200.", "r²SCAN in our DFT code: both charges' relaxations, the points of both curves, and the searches for lower electronic states (144 atoms): 1,301 s on 32 vCPUs (Intel Xeon 6975P-C).", "r²SCAN relaxation of the perfect supercell, and band edges in the primitive cell, in our DFT code (144 atoms): 17 s on 32 vCPUs (AMD EPYC)."]}